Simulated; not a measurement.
{"formula": "BaFe2Al9", "space_group": "P6/mmm", "property": "Bader charges", "method": {"name": "r²SCAN, with Bader's analysis of the density", "program": "our DFT code", "known_error": "In our tests on over 100 crystals, our DFT code's and VASP's mean charges of an element differed by 0.01 e in the median, and by about 0.3 e at most, in perchlorates, where our DFT code's match a calculation with all the electrons."}, "notes": ["Sites are numbered by element in the order of the structure's list, and are given only where an element's atoms differ by 0.05 e or more.", "A Bader charge is not an oxidation state: in a salt it's usually smaller, and in an alloy it also counts how the atoms share the space.", "Our own script averages the atoms' charges, and gives any maximum of the density on a bond between two like atoms of a non-metal or metalloid to those atoms.", "Electrons between the atoms, as in an electride, count as an atom's unless the density has a maximum there.", "The remaining notes are on the crystal's structure and ground state.", "r²SCAN can give a metal moments that are too large, or that the real one lacks, and can choose the wrong order."], "structure": {"cell": {"a": 7.979, "c": 3.936}, "sites": [["Ba", "1a", 0, 0, 0], ["Fe", "2c", "1/3", "2/3", 0], ["Al", "3f", 0.5, 0, 0], ["Al", "6m", 0.2169, 0.4338, 0.5]], "relaxed_in": "r²SCAN", "starting_structure": "a calculated one from the Materials Project"}, "values": {"mean_charges_e": {"Ba": 1.18, "Fe": -4.91, "Al": 0.96}, "charges_of_unlike_sites_e": {"Al1": 1.48, "Al2": 0.7}, "mean_basin_volumes_Å3": {"Ba": 27.4, "Fe": 34.2, "Al": 13.5}}, "ground_state": {"method": "r²SCAN", "program": "our DFT code", "energy_above_hull_meV_per_atom": 0, "magnetic_order": "antiferromagnetic"}, "run_times": {"this_property": ["Our DFT code, r²SCAN single point with Bader charges (24 atoms, 7×7×7 k-mesh, spin-polarised): 28 s on 16 vCPUs (AMD EPYC)."]}}